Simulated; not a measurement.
{"formula": "Y3CuO6", "space_group": "P-1", "property": "elastic stiffness", "method": {"name": "r²SCAN, from the stresses under strains of about 1% with the atoms relaxed, at 0 K", "program": "dft", "known_error": "In our tests of r²SCAN on semiconductors and insulators without moments, the bulk modulus was typically 6% from the measured one (167 crystals), and the shear modulus 4%, mostly too high (57)."}, "notes": ["The constants are the independent ones, in Voigt's notation, with x along a and y in the plane of a and b.", "The first three moduli are a polycrystal's, as Hill's means of Reuss's and Voigt's bounds, and they give the sound speeds and the Debye temperature. The hydrostatic bulk modulus is a single crystal's, in the limit of zero pressure. The minimum conductivity is Cahill's estimate of what vibrations alone would carry in the same solid fully disordered, at high temperature, and isn't the crystal's.", "An elastically stable crystal can still have unstable vibrations.", "The remaining notes are on the crystal's structure and ground state.", "In our tests on oxides and fluorides of Cu or Ag that is beyond divalent, the gap in r²SCAN was typically 45 to 65% narrower than HSE06's, which may itself be too wide."], "structure": {"cell": {"a": 3.579, "b": 5.394, "c": 6.826, "alpha": 91.11, "beta": 102.29, "gamma": 91.53}, "sites": [["Y", "1a", 0, 0, 0], ["Y", "2i", 0.3908, 0.468, 0.73], ["Cu", "1b", 0, 0, 0.5], ["O", "2i", 0.1236, 0.8049, 0.302], ["O", "2i", 0.1499, 0.2904, 0.388], ["O", "2i", 0.4798, 0.7428, 0.9788]], "relaxed_in": "r²SCAN", "starting_structure": "a calculated one from the Open Quantum Materials Database"}, "values": {"bulk_modulus_GPa": 151, "shear_modulus_GPa": 68.3, "young_modulus_GPa": 178, "poisson_ratio": 0.3, "elastically_stable": true, "elastic_constants_GPa": {"C11": 241, "C12": 101, "C13": 124, "C22": 348, "C23": 78.1, "C33": 202, "C44": 64.7, "C55": 91.2, "C66": 49.8, "C14": 4.0, "C15": -7.2, "C16": -8.7, "C24": 5.9, "C25": -6.9, "C26": 8.1, "C34": -11.5, "C35": -25.7, "C36": 2.4, "C45": 8.2, "C46": -4.3, "C56": -9.5}, "density_g_per_cm3": 5.5, "hydrostatic_bulk_modulus_GPa": 147, "bulk_modulus_bounds_GPa": [147, 155], "shear_modulus_bounds_GPa": [62.9, 73.7], "universal_anisotropy_index": 0.91, "bulk_over_shear_modulus": 2.21, "young_moduli_along_x_y_z_GPa": [152, 298, 129], "linear_compressibilities_along_x_y_z_per_TPa": [1.76, 1.61, 3.41], "longitudinal_sound_speed_km_per_s": 6.64, "transverse_sound_speed_km_per_s": 3.52, "mean_sound_speed_km_per_s": 3.94, "debye_temperature_K": 500, "minimum_lattice_thermal_conductivity_W_per_m_K": 1.4}, "ground_state": {"method": "r²SCAN", "program": "dft", "energy_above_hull_meV_per_atom": 20, "magnetic_order": "none"}, "run_times": {"this_property": ["r²SCAN relaxation in a fixed cell for the elastic constants, 13 runs (10 atoms, 144 k-points): from 9 s to 14 s (both of those: 4 steps) on 16 vCPUs (AMD EPYC), summing to 2.5 min."]}}